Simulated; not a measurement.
{"formula": "PbGe4O9", "space_group": "P321", "property": "refractive index and optical absorption", "method": {"name": "r²SCAN with spin–orbit coupling, by independent particles, with the shift that would give HSE06's gap without the coupling, and without excitons, local fields or phonons", "program": "dft", "known_error": "In our tests it missed 15 measured gaps of compounds of Tl, Pb or Bi by 0.4 eV on average, mostly too low, and eight refractive indices were 4% too high."}, "notes": ["Each transition is smeared by 0.1 eV, which limits how well an onset is placed.", "The remaining notes are on the crystal's structure and ground state.", "The gap in r²SCAN is typically 20 to 30% too narrow, by our tests.", "With spin–orbit coupling a gap in r²SCAN is usually too narrow, so it needn't be nearer the real one than the gap without."], "caution": "The crystal's structure or ground state is in some doubt; see the notes after the results.", "values": {"refractive_index_at_long_wavelengths": 1.89, "electronic_permittivity": 3.59, "refractive_index_at_589_nm": 1.93, "refractive_index_at_589_nm_by_polarisation": {"across c": 1.95, "along c": 1.9}, "birefringence_at_long_wavelengths": 0.04, "birefringence_at_589_nm": 0.045, "abbe_number": 34, "onset_of_direct_absorption_at_1_per_μm_eV": 4.89, "onset_above_band_gap_eV": 0.15, "onset_of_direct_absorption_at_10_per_μm_eV": 5.22, "direct_absorption_at_589_nm_per_μm": 0, "efficiency_of_an_ideal_solar_cell_0.5_μm_thick_by_direct_absorption_percent": 0.0}, "measured": ["Measured on PbGe4O9 (otjisumeite): refractive index 1.943 (single crystal, at 589 nm, greatest principal value).", "Measured on PbGe4O9 (otjisumeite): refractive index 1.92 (single crystal, at 589 nm, least principal value)."], "structure": {"cell": {"a": 11.427, "c": 4.765}, "sites": [["Pb", "3e", 0.3263, 0, 0], ["Ge", "1a", 0, 0, 0], ["Ge", "2d", "1/3", "2/3", 0.1113], ["Ge", "3f", 0.8196, 0, 0.5], ["Ge", "6g", 0.1493, 0.6587, 0.6021], ["O", "3f", 0.5124, 0, 0.5], ["O", "6g", 0.0608, 0.1537, 0.2374], ["O", "6g", 0.1084, 0.7837, 0.7065], ["O", "6g", 0.1803, 0.5793, 0.882], ["O", "6g", 0.2501, 0.5115, 0.333]], "relaxed_in": "r²SCAN", "starting_structure": "a measured one from the Crystallography Open Database"}, "ground_state": {"method": "r²SCAN", "program": "dft", "energy_above_hull_meV_per_atom": 23, "magnetic_order": "none"}, "notes_on_the_results": {"notes": ["Every transition is moved up by 1.00 eV, which without the coupling would make the least direct gap 5.14 eV, as in HSE06. The coupling narrows r²SCAN's least direct gap by 0.37 eV, to 3.76 eV, which the shift makes 4.77 eV. It narrows r²SCAN's band gap by 0.38 eV, and the same change turns the 5.11 eV in HSE06 into 4.74 eV.", "Some polarisation reaches 1 per μm at 4.85 eV, and at 5.10 eV all of them do, a spread of 0.25 eV. By axis, it is first reached at 4.85 eV across c and 5.10 eV along c.", "Up to 12 eV, the mean ε₂, smoothed by 0.1 eV, has peaks of 3.0 at 5.5 eV, 3.1 at 6.6 eV, 3.1 at 9.3 eV and 3.5 at 11.4 eV.", "Without the coupling, by the same functional and shift, absorption would reach 1 per μm at 5.26 eV, which is 0.15 eV above its band gap of 5.11 eV; the spread between polarisations would be 0.30 eV; the index at 589 nm would be 1.91; the Abbe number would be 37.8; a film's efficiency would be 0.0%.", "The remaining notes are on the crystal's structure and ground state.", "The ground state's band edges weren't searched for again with spin–orbit coupling, so its gap with that may be too wide."]}, "run_times": {"this_property": ["r²SCAN single point (42 atoms, 20 k-points): 20 s on 4 vCPUs (AMD EPYC).", "r²SCAN single point (42 atoms, 96 k-points): 25 s on 16 vCPUs (AMD EPYC).", "HSE06 single point with band energies (42 atoms, 16 k-points, bands at 4 k-points): 1.7 min on 16 vCPUs (AMD EPYC).", "r²SCAN+SOC single point with band energies (42 atoms, 20 k-points, with a search for the band edges over many further k-points): 49 s on 16 vCPUs (AMD EPYC).", "r²SCAN+SOC single point with independent-particle optics (42 atoms, 36 k-points, 972-point k-mesh for the optics, 610 bands): 20 min on 16 vCPUs (AMD EPYC).", "r²SCAN single point with independent-particle optics (42 atoms, 36 k-points, 972-point k-mesh for the optics, 305 bands): 4.4 min on 16 vCPUs (AMD EPYC).", "r²SCAN single point with independent-particle optics (42 atoms, 36 k-points, 305 bands, k·p interpolation between the k-points): 3.4 min on 4 vCPUs (AMD EPYC).", "Together these used 7.5 vCPU-hours."]}}